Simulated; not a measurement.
{"formula": "CaAuGaAl", "space_group": "C2/m", "property": "orbital make-up of the electronic states", "method": {"name": "r²SCAN, with Löwdin's projections of the states", "program": "our DFT code", "known_error": "In our tests on 61 crystals, our DFT code and VASP agreed within 0.05 eV on a centre and 1 point on a share nine times in ten, but another choice of orbitals often changes a share by 10 to 60% of itself, and typically moves a centre by 0.1 eV, or by 0.3 for an early metal's d and 0.7 for a metal's p."}, "notes": ["Our DFT code projects the states on free atoms' orbitals, made orthogonal by Löwdin's method, and our own script averages over energy, so counts and shares are approximate.", "A shell's centre is the mean energy of the middle 80% of its filled states, over all its element's atoms, and its marks are the means around their 10% and 90% points. Its count includes its share of the bonds, so a formally empty shell has one too.", "Energies are from the Fermi level, and states are counted down to −12 eV, or −17 for Ga 4s, Ga 4p and Al 3p. A shell may have gaps between its marks, so its centre is a mean and needn't be a level. Weight in a distant band can pull a mark far out, and the centre too.", "Densities of states are of both spins, and are converged to about 5%, except beside narrow peaks and in dips. Those at the Fermi level are averaged over about 0.1 eV, so beside a steep edge they take in its tail.", "The rest of the states lies in shells that aren't named, such as most elements' outer s, or in no orbital, as between the atoms. Most metals' empty p shells aren't projected on, so their neighbours' counts and shares take in part of that weight.", "The empty d shell of Ca is projected on for the shares, and not for the counts.", "The d shell of Ca is wide enough to take in part of the neighbours' states, so its weight at the Fermi level can be too high.", "These states are calculated without spin–orbit coupling, which would split Au 5d."], "structure": {"cell": {"a": 10.333, "b": 4.425, "c": 6.902, "beta": 90.87}, "sites": [["Ca", "4i", 0.0802, 0, 0.2585], ["Au", "4i", 0.2081, 0, 0.7508], ["Ga", "4i", 0.3721, 0, 0.4444], ["Al", "4i", 0.363, 0, 0.0575]], "relaxed_in": "r²SCAN", "starting_structure": "a calculated one from the Open Quantum Materials Database"}, "values": {"filled_shells": {"Au 5d": {"electrons_per_atom": 9.6, "centre_eV": -5.47, "lower_mark_eV": -6.4, "upper_mark_eV": -4.3}, "Ga 4s": {"electrons_per_atom": 1.3, "centre_eV": -6.43, "lower_mark_eV": -9.1, "upper_mark_eV": -2.0}, "Ga 4p": {"electrons_per_atom": 2.6, "centre_eV": -2.89, "lower_mark_eV": -7.0, "upper_mark_eV": -0.5}, "Al 3p": {"electrons_per_atom": 2.5, "centre_eV": -3.02, "lower_mark_eV": -7.1, "upper_mark_eV": -0.5}}, "states_at_the_fermi_level_per_eV_per_atom": 0.27, "mean_states_per_eV_per_atom_in_ranges_from_the_fermi_level": {"−1.5 to 0 eV": 0.44, "−0.3 to 0 eV": 0.33, "0 to 0.3 eV": 0.24, "0 to 1.5 eV": 0.28}, "shares_at_the_fermi_level_percent": {"Ga 4p": 28, "Ca 3d": 27, "Al 3p": 24, "Au 5d": 5, "Ga 4s": 3, "the rest": 14}, "states_at_the_fermi_level_per_eV_per_atom_of_its_element": {"Ca 3d": 0.29, "Au 5d": 0.054, "Ga 4s": 0.032, "Ga 4p": 0.3, "Al 3p": 0.25}}, "ground_state": {"method": "r²SCAN", "program": "our DFT code", "energy_above_hull_meV_per_atom": 47, "magnetic_order": "none"}, "notes_on_the_results": {"notes": ["Within 1.5 eV of the Fermi level the density of states, per eV and atom and averaged over about 0.1 eV, is highest (0.55) at −1.25 eV. It stays above half of that from −1.78 to −0.03 eV, which reaches beyond those 1.5 eV. Within 1.5 eV of the Fermi level it is lowest (0.17) at +0.70 eV."]}, "run_times": {"this_property": ["Our DFT code, r²SCAN single point with density of states, 2 runs (8 atoms, 405 k-points, 2,560-point k-mesh for the density of states): 25 to 32 s each on 16 vCPUs (AMD EPYC).", "Of these, the runs added for the analysis of the shells (methods run: r²SCAN) used 6.7 vCPU-minutes.", "Of these, the runs added for the analysis of the Fermi level (methods run: r²SCAN) used 8.5 vCPU-minutes.", "A calculation may also rest on runs that weren't added for it."]}}